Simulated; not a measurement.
{"material": "amorphous Si₁O₁.₄₅N₀.₃₆ on Ge", "family": "amorphous insulators on silicon, germanium and other cubic channels", "design": {"channel": "Ge", "host": "Si", "guest": null, "share": 0.1, "nitrogen": 0.2}, "what": "one periodic stack of amorphous Si₁O₁.₄₅N₀.₃₆ and Ge(001), with two interfaces", "formula": "Ge88N22O87Si52", "method": "A stack is periodic, with two abrupt interfaces on Ge(001), and has no native oxide, interlayer, hydrogen or fixed charge. The insulator has just enough extra anions to take the electrons of the faces' cut bonds. The insulator was melted and quenched between the faces by the learned potential PET-MAD, with every mass set to 25 u, under restraints that keep the channel whole, its back bonds free of anions, the anions apart and the film unpolarised. Then r²SCAN relaxed it for up to about eight steps at one k-point, with the channel's inner planes held, and lined up the two sides by the potentials at their atoms. The insulator's edges are medians over 6 cells of the glass alone, which PET-MAD quenched and r²SCAN relaxed. They are from PBE0 with 1/ε∞ of exact exchange, in one snapshot of PET-MAD's zero-point and 300 K vibrations. The channel's edges are HSE06's at r²SCAN's lattice, with the valence edge raised as spin–orbit coupling raises r²SCAN's. The code is our DFT code, but for the channel's lattice and spin–orbit shift and the glass's ε∞, which are VASP's.", "check_against_measurements": {"summary": "This method failed its check, against internal photoemission from one group on 12 channels and photoemission from seven groups on silicon. Between channels, a change in the insulator's conduction edge over the channel's valence edge was 0.68 eV off (root mean square), where 0.5 was allowed and predicting no change gives 0.70. A change of insulator was 0.69 eV off for electrons, against 0.64, and 0.87 for holes, against 0.92. Without silica, both were about twice as far off as predicting no change. Against internal photoemission, the conduction edges of insulators other than silica lay 0.5 eV too low on silicon, on average, and 0.5 eV too high on germanium. Barriers for holes were 0.7 eV too high on average, and Al₂O₃'s and HfO₂'s on silicon 0.9 to 2.3 eV too high. Nine of the alloy channels weren't compared, SiGe among them. The channel's gap, which the barrier for electrons subtracts, is unchecked, as are the density, the permittivity and the bonds.", "properties": {}}, "caveats": ["The potential feels no long-range field, and it sets where the ions near the interface end up, and so the interface's dipole. Melting eight pairs again in r²SCAN moved their mean barriers by up to 0.7 eV, and the standard errors leave that out.", "A stack has a gap if r²SCAN gives it over 0.3 eV at its one k-point. The others are averaged in, and the mean is unsound if they are the majority.", "By our own rule, a cell is partly crystallised if its cations' strongest Bragg peak is over half a perfect crystal's. Glassy ones have 0.15 to 0.4 of it, and some lie between.", "The hybrid's gaps of these glasses can miss those of real films by about 2 eV either way. Silica's is 9.9 eV against a measured 8.9 (Afanas'ev and Stesmans, 2000)."], "this_stack": {"electron_barrier_ev": null, "hole_barrier_ev": null, "r2scan_gap_at_one_k_point_ev": 0.045}, "mean_of_all_stacks": {"electron_barrier_ev": null, "hole_barrier_ev": null, "percent_with_a_gap": 10.0}, "partly_crystallised": false, "strongest_bragg_peak_of_the_cations": 0.161, "mean_atom_of_the_channel_faces": {"bonds_to_insulator_anions": 1.688, "bonds_to_insulator_cations": 0.0, "bonds_along_the_face": 0.125, "share_with_under_four_bonds": 0.188}, "largest_force_left_ev_angstrom": 0.277, "quench_ps": 13.8, "structure_from_learned_potential": {"lattice_angstrom": [[11.361, 0.0, 0.0], [0.0, 11.361, 0.0], [0.0, 0.0, 32.642]], "sites_fractional": [["Ge", 0.0175, 0.0382, 0.4298], ["Ge", 0.2445, 0.224, 0.4373], ["Ge", 0.0785, 0.4975, 0.4457], ["Ge", 0.2439, 0.7391, 0.4239], ["Ge", 0.5583, 0.0391, 0.4526], ["Ge", 0.7382, 0.2163, 0.4389], ["Ge", 0.5174, 0.5376, 0.4388], ["Ge", 0.7722, 0.7323, 0.4377], ["Ge", 0.1479, 0.3693, 0.3907], ["Ge", 0.4021, 0.1145, 0.3992], ["Ge", 0.1167, 0.8789, 0.3885], ["Ge", 0.3956, 0.639, 0.3858], ["Ge", 0.6304, 0.3731, 0.3989], ["Ge", 0.8738, 0.1391, 0.3872], ["Ge", 0.6399, 0.8878, 0.3999], ["Ge", 0.905, 0.6044, 0.3974], ["Ge", 0.0071, 0.2599, 0.3475], ["Ge", 0.2587, 0.0033, 0.3507], ["Ge", 0.9957, 0.7467, 0.3481], ["Ge", 0.2613, 0.5051, 0.3476], ["Ge", 0.5008, 0.2549, 0.3515], ["Ge", 0.7566, 0.0003, 0.3483], ["Ge", 0.5191, 0.7691, 0.3478], ["Ge", 0.7556, 0.4991, 0.3523], ["Ge", 0.125, 0.125, 0.3045], ["Ge", 0.375, 0.375, 0.3045], ["Ge", 0.125, 0.625, 0.3045], ["Ge", 0.375, 0.875, 0.3045], ["Ge", 0.625, 0.125, 0.3045], ["Ge", 0.875, 0.375, 0.3045], ["Ge", 0.625, 0.625, 0.3045], ["Ge", 0.875, 0.875, 0.3045], ["Ge", 0.0, 0.0, 0.261], ["Ge", 0.25, 0.25, 0.261], ["Ge", 0.0, 0.5, 0.261], ["Ge", 0.25, 0.75, 0.261], ["Ge", 0.5, 0.0, 0.261], ["Ge", 0.75, 0.25, 0.261], ["Ge", 0.5, 0.5, 0.261], ["Ge", 0.75, 0.75, 0.261], ["Ge", 0.125, 0.375, 0.2175], ["Ge", 0.375, 0.125, 0.2175], ["Ge", 0.125, 0.875, 0.2175], ["Ge", 0.375, 0.625, 0.2175], ["Ge", 0.625, 0.375, 0.2175], ["Ge", 0.875, 0.125, 0.2175], ["Ge", 0.625, 0.875, 0.2175], ["Ge", 0.875, 0.625, 0.2175], ["Ge", 0.0, 0.25, 0.174], ["Ge", 0.25, 0.0, 0.174], ["Ge", 0.0, 0.75, 0.174], ["Ge", 0.25, 0.5, 0.174], ["Ge", 0.5, 0.25, 0.174], ["Ge", 0.75, 0.0, 0.174], ["Ge", 0.5, 0.75, 0.174], ["Ge", 0.75, 0.5, 0.174], ["Ge", 0.125, 0.125, 0.1305], ["Ge", 0.375, 0.375, 0.1305], ["Ge", 0.125, 0.625, 0.1305], ["Ge", 0.375, 0.875, 0.1305], ["Ge", 0.625, 0.125, 0.1305], ["Ge", 0.875, 0.375, 0.1305], ["Ge", 0.625, 0.625, 0.1305], ["Ge", 0.875, 0.875, 0.1305], ["Ge", 0.9946, 0.0015, 0.0838], ["Ge", 0.2573, 0.2455, 0.0894], ["Ge", 0.9927, 0.5013, 0.0907], ["Ge", 0.2477, 0.7558, 0.0883], ["Ge", 0.5027, 0.9964, 0.086], ["Ge", 0.7528, 0.2474, 0.0844], ["Ge", 0.5016, 0.4994, 0.0845], ["Ge", 0.7452, 0.756, 0.0861], ["Ge", 0.1225, 0.3724, 0.0543], ["Ge", 0.3744, 0.1194, 0.0432], ["Ge", 0.1212, 0.8703, 0.0417], ["Ge", 0.385, 0.6466, 0.0463], ["Ge", 0.6251, 0.3663, 0.039], ["Ge", 0.878, 0.1295, 0.0365], ["Ge", 0.6192, 0.8712, 0.0391], ["Ge", 0.8654, 0.6187, 0.047], ["Ge", 0.0599, 0.225, 0.0045], ["Ge", 0.267, 0.978, 0.9991], ["Ge", 0.0191, 0.7054, 0.0053], ["Ge", 0.2341, 0.5208, 0.0188], ["Ge", 0.5155, 0.2161, 0.9963], ["Ge", 0.7303, 0.0114, 0.9938], ["Ge", 0.4832, 0.7627, 0.988], ["Ge", 0.7441, 0.5057, 0.9956], ["N", 0.3347, 0.6003, 0.8029], ["Si", 0.7745, 0.2285, 0.6647], ["O", 0.8474, 0.6818, 0.6986], ["O", 0.0877, 0.071, 0.6925], ["O", 0.6118, 0.0436, 0.7357], ["Si", 0.7265, 0.3447, 0.5531], ["O", 0.1836, 0.2741, 0.5616], ["Si", 0.232, 0.842, 0.5018], ["Si", 0.494, 0.4788, 0.6942], ["O", 0.2814, 0.7199, 0.5214], ["O", 0.2216, 0.0346, 0.9504], ["N", 0.7855, 0.9374, 0.9464], ["Si", 0.1014, 0.4309, 0.7181], ["O", 0.4224, 0.0218, 0.8658], ["O", 0.8485, 0.489, 0.9561], ["O", 0.2381, 0.9498, 0.5335], ["Si", 0.9001, 0.5959, 0.7338], ["O", 0.209, 0.6161, 0.8895], ["Si", 0.6848, 0.1149, 0.5848], ["Si", 0.3684, 0.2244, 0.7608], ["Si", 0.2058, 0.9694, 0.5822], ["Si", 0.2728, 0.5403, 0.5836], ["O", 0.9716, 0.4894, 0.712], ["Si", 0.1412, 0.6449, 0.7635], ["O", 0.4481, 0.4822, 0.9235], ["O", 0.045, 0.8901, 0.9365], ["O", 0.8574, 0.2768, 0.4684], ["O", 0.5653, 0.6441, 0.8893], ["Si", 0.8566, 0.7273, 0.5346], ["O", 0.773, 0.3682, 0.6681], ["Si", 0.2612, 0.4639, 0.797], ["Si", 0.9486, 0.0405, 0.6904], ["O", 0.7558, 0.2615, 0.8418], ["O", 0.7884, 0.7853, 0.6256], ["Si", 0.9014, 0.763, 0.8427], ["O", 0.4, 0.1407, 0.7995], ["O", 0.3058, 0.8497, 0.4589], ["O", 0.6531, 0.4282, 0.5179], ["O", 0.003, 0.1071, 0.9334], ["O", 0.0006, 0.7122, 0.6402], ["O", 0.3204, 0.2253, 0.8705], ["Si", 0.6441, 0.3422, 0.851], ["Si", 0.4255, 0.1569, 0.8477], ["O", 0.4049, 0.5856, 0.702], ["Si", 0.7191, 0.5923, 0.8066], ["O", 0.9324, 0.1357, 0.857], ["Si", 0.1423, 0.0388, 0.8243], ["O", 0.0946, 0.8348, 0.4872], ["Si", 0.976, 0.2017, 0.8976], ["O", 0.644, 0.1807, 0.6836], ["O", 0.7506, 0.9866, 0.5852], ["N", 0.3701, 0.6472, 0.5954], ["O", 0.274, 0.2934, 0.4852], ["N", 0.9294, 0.8558, 0.5508], ["O", 0.9133, 0.9689, 0.6494], ["O", 0.1893, 0.46, 0.6807], ["O", 0.8696, 0.8395, 0.8017], ["O", 0.1311, 0.1242, 0.4516], ["O", 0.5694, 0.4622, 0.7367], ["O", 0.6362, 0.5614, 0.9608], ["Si", 0.6244, 0.1902, 0.7372], ["Si", 0.1076, 0.0112, 0.9227], ["Si", 0.9117, 0.3745, 0.5014], ["N", 0.1559, 0.4952, 0.7615], ["O", 0.0313, 0.4836, 0.9052], ["N", 0.3255, 0.4265, 0.6096], ["Si", 0.3459, 0.9092, 0.8476], ["Si", 0.7999, 0.1276, 0.84], ["O", 0.2417, 0.4036, 0.924], ["Si", 0.3382, 0.7764, 0.6179], ["O", 0.886, 0.3014, 0.9124], ["O", 0.3387, 0.4261, 0.9941], ["O", 0.9177, 0.7327, 0.9641], ["Si", 0.5635, 0.7487, 0.8558], ["O", 0.9089, 0.9659, 0.731], ["N", 0.724, 0.2783, 0.7556], ["N", 0.8564, 0.7719, 0.4839], ["O", 0.2528, 0.8317, 0.876], ["N", 0.4405, 0.8036, 0.8327], ["Si", 0.0837, 0.7191, 0.5992], ["N", 0.2554, 0.4901, 0.5331], ["O", 0.428, 0.7633, 0.7481], ["Si", 0.4396, 0.0184, 0.6165], ["O", 0.4332, 0.8794, 0.6044], ["Si", 0.7258, 0.5414, 0.5027], ["O", 0.6576, 0.6157, 0.4642], ["O", 0.4058, 0.3702, 0.6833], ["O", 0.6211, 0.1154, 0.9753], ["O", 0.0409, 0.7387, 0.8495], ["O", 0.6573, 0.4465, 0.8131], ["O", 0.5926, 0.5096, 0.66], ["N", 0.1965, 0.6064, 0.4564], ["Si", 0.3658, 0.3897, 0.9473], ["O", 0.2751, 0.1679, 0.7292], ["O", 0.8509, 0.5023, 0.4828], ["O", 0.9382, 0.0002, 0.4755], ["O", 0.6497, 0.425, 0.8911], ["N", 0.5968, 0.6774, 0.8089], ["O", 0.4274, 0.5634, 0.482], ["O", 0.4666, 0.0267, 0.6669], ["Si", 0.7391, 0.9259, 0.8957], ["Si", 0.3465, 0.7116, 0.7102], ["Si", 0.95, 0.41, 0.937], ["O", 0.4379, 0.2655, 0.9515], ["Si", 0.6897, 0.4173, 0.7589], ["O", 0.6899, 0.9563, 0.6631], ["O", 0.6251, 0.8545, 0.8805], ["O", 0.1299, 0.6051, 0.9879], ["Si", 0.2024, 0.1803, 0.6001], ["O", 0.6714, 0.3968, 0.5959], ["O", 0.0366, 0.9917, 0.7969], ["Si", 0.9619, 0.8768, 0.4981], ["O", 0.1411, 0.5905, 0.5961], ["O", 0.5506, 0.0885, 0.5976], ["Si", 0.5958, 0.0347, 0.6859], ["N", 0.9925, 0.7279, 0.5566], ["O", 0.1293, 0.023, 0.8739], ["O", 0.7492, 0.6362, 0.5404], ["N", 0.0606, 0.3994, 0.4925], ["N", 0.1999, 0.4182, 0.8429], ["Si", 0.9078, 0.8471, 0.9351], ["O", 0.1041, 0.0724, 0.5907], ["O", 0.6795, 0.2061, 0.5472], ["O", 0.2573, 0.9616, 0.8125], ["N", 0.1937, 0.8294, 0.6036], ["N", 0.86, 0.8388, 0.8851], ["O", 0.4928, 0.237, 0.7389], ["Si", 0.1908, 0.3583, 0.5201], ["O", 0.336, 0.3523, 0.7803], ["O", 0.8184, 0.6434, 0.8378], ["O", 0.536, 0.2495, 0.8516], ["O", 0.3471, 0.7847, 0.6684], ["Si", 0.2928, 0.592, 0.4981], ["O", 0.8109, 0.0613, 0.7966], ["Si", 0.1667, 0.1896, 0.6967], ["O", 0.0885, 0.2893, 0.7205], ["Si", 0.1968, 0.2706, 0.8519], ["Si", 0.7098, 0.4634, 0.6368], ["O", 0.8775, 0.1651, 0.6897], ["O", 0.1597, 0.1794, 0.8156], ["O", 0.1003, 0.2606, 0.8877], ["Si", 0.5794, 0.5282, 0.9169], ["N", 0.2228, 0.6747, 0.8081], ["N", 0.7839, 0.5397, 0.7627], ["Si", 0.182, 0.7188, 0.8569], ["Si", 0.2845, 0.3798, 0.6549], ["Si", 0.8638, 0.6837, 0.6488], ["N", 0.212, 0.2432, 0.6494], ["O", 0.7243, 0.0513, 0.8725], ["O", 0.9989, 0.67, 0.7611], ["Si", 0.4481, 0.7045, 0.7929], ["N", 0.8698, 0.3576, 0.5491], ["N", 0.3106, 0.0707, 0.5998], ["O", 0.2106, 0.7083, 0.7262], ["O", 0.7657, 0.1812, 0.6191], ["O", 0.3776, 0.8815, 0.9827], ["Si", 0.7905, 0.926, 0.6283], ["Si", 0.1686, 0.4802, 0.8906], ["O", 0.0267, 0.3492, 0.9723], ["O", 0.8082, 0.564, 0.6305], ["Si", 0.9059, 0.964, 0.7803]]}, "structure_after_r2scan": {"lattice_angstrom": [[11.361, 0.0, 0.0], [0.0, 11.361, 0.0], [0.0, 0.0, 32.642]], "sites_fractional": [["Ge", 0.0115, 0.0353, 0.4271], ["Ge", 0.2377, 0.2223, 0.4361], ["Ge", 0.067, 0.4984, 0.4446], ["Ge", 0.2374, 0.7385, 0.4227], ["Ge", 0.5586, 0.043, 0.4519], ["Ge", 0.7302, 0.2118, 0.437], ["Ge", 0.5074, 0.5371, 0.4371], ["Ge", 0.76, 0.7296, 0.4351], ["Ge", 0.1408, 0.3692, 0.39], ["Ge", 0.3981, 0.114, 0.3985], ["Ge", 0.1116, 0.8763, 0.3873], ["Ge", 0.3903, 0.6399, 0.385], ["Ge", 0.6245, 0.3722, 0.3988], ["Ge", 0.8685, 0.1376, 0.3855], ["Ge", 0.6323, 0.8878, 0.3986], ["Ge", 0.8965, 0.6036, 0.3964], ["Ge", 0.0045, 0.2573, 0.3466], ["Ge", 0.2565, 0.0021, 0.3506], ["Ge", 0.992, 0.7432, 0.3473], ["Ge", 0.2582, 0.5029, 0.3475], ["Ge", 0.4981, 0.2526, 0.3509], ["Ge", 0.7526, 0.9964, 0.3474], ["Ge", 0.5171, 0.7674, 0.3472], ["Ge", 0.7514, 0.4961, 0.3518], ["Ge", 0.125, 0.125, 0.3045], ["Ge", 0.375, 0.375, 0.3045], ["Ge", 0.125, 0.625, 0.3045], ["Ge", 0.375, 0.875, 0.3045], ["Ge", 0.625, 0.125, 0.3045], ["Ge", 0.875, 0.375, 0.3045], ["Ge", 0.625, 0.625, 0.3045], ["Ge", 0.875, 0.875, 0.3045], ["Ge", 0.0, 0.0, 0.261], ["Ge", 0.25, 0.25, 0.261], ["Ge", 0.0, 0.5, 0.261], ["Ge", 0.25, 0.75, 0.261], ["Ge", 0.5, 0.0, 0.261], ["Ge", 0.75, 0.25, 0.261], ["Ge", 0.5, 0.5, 0.261], ["Ge", 0.75, 0.75, 0.261], ["Ge", 0.125, 0.375, 0.2175], ["Ge", 0.375, 0.125, 0.2175], ["Ge", 0.125, 0.875, 0.2175], ["Ge", 0.375, 0.625, 0.2175], ["Ge", 0.625, 0.375, 0.2175], ["Ge", 0.875, 0.125, 0.2175], ["Ge", 0.625, 0.875, 0.2175], ["Ge", 0.875, 0.625, 0.2175], ["Ge", 0.0, 0.25, 0.174], ["Ge", 0.25, 0.0, 0.174], ["Ge", 0.0, 0.75, 0.174], ["Ge", 0.25, 0.5, 0.174], ["Ge", 0.5, 0.25, 0.174], ["Ge", 0.75, 0.0, 0.174], ["Ge", 0.5, 0.75, 0.174], ["Ge", 0.75, 0.5, 0.174], ["Ge", 0.125, 0.125, 0.1305], ["Ge", 0.375, 0.375, 0.1305], ["Ge", 0.125, 0.625, 0.1305], ["Ge", 0.375, 0.875, 0.1305], ["Ge", 0.625, 0.125, 0.1305], ["Ge", 0.875, 0.375, 0.1305], ["Ge", 0.625, 0.625, 0.1305], ["Ge", 0.875, 0.875, 0.1305], ["Ge", 0.9937, 0.002, 0.0842], ["Ge", 0.255, 0.2464, 0.0892], ["Ge", 0.9884, 0.5024, 0.0892], ["Ge", 0.2446, 0.758, 0.0883], ["Ge", 0.4994, 0.9986, 0.0858], ["Ge", 0.7471, 0.2528, 0.084], ["Ge", 0.4956, 0.5036, 0.0845], ["Ge", 0.744, 0.7573, 0.086], ["Ge", 0.134, 0.384, 0.0527], ["Ge", 0.3664, 0.1179, 0.0425], ["Ge", 0.1134, 0.8686, 0.0408], ["Ge", 0.3854, 0.6563, 0.0455], ["Ge", 0.6124, 0.3671, 0.0376], ["Ge", 0.8589, 0.1166, 0.0367], ["Ge", 0.606, 0.864, 0.0394], ["Ge", 0.8557, 0.6177, 0.0442], ["Ge", 0.0032, 0.2648, 0.0134], ["Ge", 0.2578, 0.9765, 0.9988], ["Ge", 0.0065, 0.7085, 0.003], ["Ge", 0.232, 0.5386, 0.0145], ["Ge", 0.4989, 0.2187, 0.9952], ["Ge", 0.7059, 0.008, 0.992], ["Ge", 0.4729, 0.7668, 0.9837], ["Ge", 0.722, 0.5077, 0.9931], ["N", 0.3096, 0.6011, 0.8002], ["Si", 0.7509, 0.2276, 0.6624], ["O", 0.8229, 0.6813, 0.6955], ["O", 0.0637, 0.0698, 0.6907], ["O", 0.5898, 0.044, 0.7332], ["Si", 0.7083, 0.3433, 0.5502], ["O", 0.1661, 0.2725, 0.5597], ["Si", 0.2153, 0.8383, 0.5003], ["Si", 0.4686, 0.4793, 0.6916], ["O", 0.2671, 0.717, 0.5197], ["O", 0.2034, 0.0383, 0.9518], ["N", 0.7649, 0.9399, 0.9442], ["Si", 0.0755, 0.4301, 0.7159], ["O", 0.3986, 0.0234, 0.8641], ["O", 0.8209, 0.499, 0.9515], ["O", 0.2149, 0.9464, 0.5319], ["Si", 0.8752, 0.5964, 0.7311], ["O", 0.186, 0.6172, 0.8869], ["Si", 0.6647, 0.1137, 0.5823], ["Si", 0.3445, 0.2252, 0.7588], ["Si", 0.1826, 0.9679, 0.5805], ["Si", 0.2556, 0.5396, 0.5816], ["O", 0.9461, 0.4891, 0.7096], ["Si", 0.1163, 0.6449, 0.7606], ["O", 0.4288, 0.47, 0.9126], ["O", 0.0238, 0.8971, 0.9345], ["O", 0.8499, 0.2685, 0.4669], ["O", 0.5476, 0.6443, 0.8875], ["Si", 0.8427, 0.7263, 0.5317], ["O", 0.7483, 0.3673, 0.6654], ["Si", 0.2371, 0.4649, 0.7947], ["Si", 0.9248, 0.0394, 0.6892], ["O", 0.7367, 0.2621, 0.8394], ["O", 0.7666, 0.7841, 0.6226], ["Si", 0.8767, 0.7631, 0.8406], ["O", 0.3779, 0.1429, 0.7976], ["O", 0.293, 0.8495, 0.4585], ["O", 0.6371, 0.426, 0.5142], ["O", 0.9902, 0.117, 0.9356], ["O", 0.9778, 0.7062, 0.6371], ["O", 0.2976, 0.228, 0.8681], ["Si", 0.6245, 0.3423, 0.8485], ["Si", 0.4034, 0.1586, 0.8458], ["O", 0.3821, 0.588, 0.6992], ["Si", 0.6947, 0.5926, 0.804], ["O", 0.908, 0.1305, 0.8598], ["Si", 0.1197, 0.0403, 0.8243], ["O", 0.0797, 0.828, 0.4839], ["Si", 0.9555, 0.2035, 0.8983], ["O", 0.6196, 0.1802, 0.6806], ["O", 0.7305, 0.9853, 0.583], ["N", 0.3509, 0.6477, 0.5942], ["O", 0.2618, 0.292, 0.484], ["N", 0.9156, 0.8549, 0.5476], ["O", 0.8902, 0.9662, 0.6483], ["O", 0.1622, 0.4588, 0.678], ["O", 0.8431, 0.8395, 0.7997], ["O", 0.1261, 0.1196, 0.4488], ["O", 0.5445, 0.463, 0.7341], ["O", 0.6034, 0.549, 0.9594], ["Si", 0.5997, 0.191, 0.7344], ["Si", 0.0902, 0.0181, 0.9235], ["Si", 0.898, 0.3708, 0.4992], ["N", 0.1312, 0.495, 0.759], ["O", 0.0085, 0.4861, 0.903], ["N", 0.3024, 0.4243, 0.6079], ["Si", 0.3223, 0.9104, 0.8458], ["Si", 0.7788, 0.1275, 0.8397], ["O", 0.2188, 0.4052, 0.9227], ["Si", 0.3175, 0.7766, 0.6163], ["O", 0.8641, 0.3025, 0.9129], ["O", 0.337, 0.4517, 0.9875], ["O", 0.9022, 0.7368, 0.9623], ["Si", 0.5405, 0.7485, 0.8538], ["O", 0.8878, 0.9669, 0.7305], ["N", 0.6991, 0.279, 0.7527], ["N", 0.8413, 0.7716, 0.4811], ["O", 0.2274, 0.8323, 0.8732], ["N", 0.4176, 0.8048, 0.8309], ["Si", 0.0643, 0.7156, 0.597], ["N", 0.2431, 0.4882, 0.5311], ["O", 0.4025, 0.7651, 0.7465], ["Si", 0.4184, 0.0178, 0.614], ["O", 0.4121, 0.8791, 0.602], ["Si", 0.7138, 0.5374, 0.4996], ["O", 0.6468, 0.6144, 0.4611], ["O", 0.3786, 0.3716, 0.682], ["O", 0.6042, 0.118, 0.9737], ["O", 0.0159, 0.7374, 0.8467], ["O", 0.6334, 0.4463, 0.8103], ["O", 0.5661, 0.5055, 0.6566], ["N", 0.1896, 0.6034, 0.4537], ["Si", 0.3484, 0.3927, 0.9429], ["O", 0.2494, 0.1686, 0.7278], ["O", 0.8358, 0.4956, 0.4783], ["O", 0.9277, 0.9976, 0.4718], ["O", 0.6377, 0.4264, 0.888], ["N", 0.5717, 0.6766, 0.8069], ["O", 0.4176, 0.5639, 0.4804], ["O", 0.4444, 0.0266, 0.6643], ["Si", 0.7162, 0.9262, 0.8937], ["Si", 0.323, 0.7132, 0.7081], ["Si", 0.9235, 0.4177, 0.9345], ["O", 0.4153, 0.267, 0.9512], ["Si", 0.6648, 0.4178, 0.7561], ["O", 0.6668, 0.955, 0.6606], ["O", 0.6027, 0.8542, 0.8783], ["O", 0.1205, 0.6131, 0.9842], ["Si", 0.181, 0.1784, 0.5984], ["O", 0.6496, 0.3948, 0.5925], ["O", 0.0126, 0.988, 0.7986], ["Si", 0.9484, 0.8745, 0.4949], ["O", 0.1229, 0.5876, 0.5935], ["O", 0.5302, 0.0872, 0.5949], ["Si", 0.5733, 0.034, 0.6835], ["N", 0.977, 0.7245, 0.5537], ["O", 0.1135, 0.0304, 0.8745], ["O", 0.7375, 0.6325, 0.5368], ["N", 0.0472, 0.3978, 0.4908], ["N", 0.1762, 0.4194, 0.8407], ["Si", 0.8882, 0.8504, 0.9329], ["O", 0.082, 0.0717, 0.5886], ["O", 0.6622, 0.2043, 0.5444], ["O", 0.2343, 0.9644, 0.811], ["N", 0.1726, 0.8274, 0.6018], ["N", 0.8379, 0.8397, 0.8832], ["O", 0.4673, 0.2352, 0.7357], ["Si", 0.1768, 0.357, 0.5185], ["O", 0.3131, 0.3538, 0.778], ["O", 0.7935, 0.6435, 0.8355], ["O", 0.5154, 0.2503, 0.8498], ["O", 0.3262, 0.7871, 0.6666], ["Si", 0.2822, 0.5894, 0.4962], ["O", 0.7919, 0.0646, 0.7958], ["Si", 0.142, 0.1888, 0.6949], ["O", 0.0623, 0.2886, 0.7181], ["Si", 0.173, 0.272, 0.8498], ["Si", 0.6849, 0.4614, 0.6339], ["O", 0.8522, 0.1631, 0.6879], ["O", 0.1341, 0.1804, 0.8139], ["O", 0.0757, 0.2658, 0.8854], ["Si", 0.5589, 0.5244, 0.913], ["N", 0.1977, 0.6752, 0.8053], ["N", 0.7588, 0.541, 0.76], ["Si", 0.1572, 0.7191, 0.8542], ["Si", 0.2585, 0.3783, 0.6529], ["Si", 0.8405, 0.6813, 0.6458], ["N", 0.1873, 0.241, 0.6476], ["O", 0.6977, 0.0512, 0.8704], ["O", 0.9742, 0.6707, 0.7581], ["Si", 0.4231, 0.7052, 0.7911], ["N", 0.851, 0.3596, 0.5464], ["N", 0.2887, 0.069, 0.5976], ["O", 0.1863, 0.7071, 0.7232], ["O", 0.7442, 0.18, 0.6169], ["O", 0.3702, 0.8884, 0.9791], ["Si", 0.7686, 0.9246, 0.6263], ["Si", 0.1465, 0.4811, 0.8886], ["O", 0.9982, 0.3663, 0.9729], ["O", 0.7824, 0.5626, 0.6278], ["Si", 0.8835, 0.9646, 0.7798]]}, "definitions": "The barrier for holes is the channel's valence edge less the insulator's, and that for electrons is the insulator's conduction edge less the channel's. By our own rule, the glass's valence edge passes over one filled level for every 20 anions, which in oxides usually puts it 0.2 to 0.7 eV under the highest, and with nitrogen can put it further. Its conduction edge passes over up to as many empty levels that are spread over fewer than ten atoms.", "notes_on_the_results": {"why_null": "Most of this design's stacks have no gap, so charge can cross their interfaces and pin the line-up. The mean barriers are left null, as are those of each stack with no gap."}, "run_times": ["r²SCAN and HSE06 on the channel's crystal in our DFT code (8 atoms): 44 s on 16 vCPUs (Intel Xeon).", "melt, quench and vibrations of the glass with PET-MAD, 6 runs (121 atoms): 1,526 to 1,768 s each on 4 vCPUs (Intel Xeon).", "r²SCAN relaxation of the glass in our DFT code, 6 runs (121 atoms): 119 to 493 s each on 16 vCPUs (AMD EPYC, Intel Xeon).", "levels of the glass in our DFT code, once with HSE06 and twice with dielectric-dependent PBE0, 6 runs (121 atoms): 172 to 542 s each on 16 vCPUs (AMD EPYC, Intel Xeon).", "melt and quench of the insulator on the channel with PET-MAD, 10 runs (249 atoms): 1,104 to 3,005 s each on 16 vCPUs (AMD EPYC, Intel Xeon).", "r²SCAN relaxation of the stack in our DFT code, 10 runs (249 atoms): 272 to 632 s each on 16 vCPUs (AMD EPYC, Intel Xeon)."]}